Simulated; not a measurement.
{"formula": "RbCuThS3", "space_group": "Cmcm", "property": "spin–orbit splittings at the band edges", "method": {"name": "r²SCAN with spin–orbit coupling", "program": "dft", "known_error": "In our tests on 11 semiconductors with no atom heavier than tellurium, r²SCAN's split-off energies were typically 5% under the measured ones (in Carrier and Wei, arXiv:cond-mat/0403409), while its gaps are usually too narrow, and its spin splittings have had only one test against measurement (Sakano et al., arXiv:1205.3005)."}, "notes": ["The bands, and so the gap, were made self-consistent with spin–orbit coupling, with no atom moved.", "The crystal has an inversion, which with time reversal keeps every level twofold, so no band's spins are split.", "Coordinates of k are in the reciprocal axes of the conventional cell.", "The remaining notes are on the crystal's structure and ground state.", "r²SCAN+rVV10 puts Cu's and Ag's filled d levels too high, so such a compound's gap is typically 0.6 to 1.1 eV too narrow, and can close."], "values": {"r²SCAN_gap_without_the_coupling_eV": 2.26, "r²SCAN_gap_with_the_coupling_eV": 2.24, "valence_top_at": "Γ", "conduction_bottom_at": "zone-boundary point k = (0, 1, 0)", "valence_spin_splitting_meV": 0, "valence_spin_splitting_coefficient_α_eV_Å": 0, "conduction_spin_splitting_meV": 0, "conduction_spin_splitting_coefficient_α_eV_Å": 0}, "structure": {"cell": {"a": 4.081, "b": 14.297, "c": 10.563}, "sites": [["Rb", "4c", 0, 0.2583, 0.25], ["Cu", "4c", 0, 0.5341, 0.25], ["Th", "4a", 0, 0, 0], ["S", "4c", 0, 0.9412, 0.25], ["S", "8f", 0, 0.3769, 0.5669]], "relaxed_in": "r²SCAN+rVV10", "starting_structure": "a calculated one from the Alexandria database"}, "ground_state": {"method": "r²SCAN+rVV10", "program": "dft", "energy_above_hull_meV_per_atom": 0, "magnetic_order": "none"}, "notes_on_the_results": {"notes": ["Without the coupling, neither edge is a threefold level that lies clear of the other bands, so no split-off energy is given."]}, "run_times": {"this_property": ["r²SCAN single point, 2 runs (12 atoms): 6 s (48 k-points) and 11 s (144 k-points) on 4 vCPUs (AMD EPYC).", "r²SCAN single point with band energies, 2 runs (12 atoms, 48 k-points): 7 s (bands at 8 k-points) and 13 s (bands at 52 k-points) on 4 vCPUs (AMD EPYC).", "r²SCAN+SOC single point with band energies (12 atoms, 48 k-points, with a search for the band edges over many further k-points): 13 s on 16 vCPUs (AMD EPYC).", "Together these used 5.9 vCPU-minutes."]}}